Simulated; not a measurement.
{"step": "Co(CH2CHCH2)(CO)* → Co(CO)* + CH2CHCH2*", "face": "CoSi₂(111)", "about": "Part of a network of reactions for the thermal atomic layer deposition of CoSi2 on itself. The slab was cut from the crystal at rev-vdW-DF2's lattice (a = 5.349 Å), and is 10.7 Å thick, with its lowest 50% of atoms held and Si outermost. In rev-vdW-DF2 it had the lowest surface energy of 18 endings of 9 low-index faces that aren't polar, each in its smallest cell, at chemical potentials midway between those of the film's equilibria with its two neighbouring solids. In rev-vdW-DF2's tests of this slab with Cl, CO and an adatom, a finer k-mesh than the energies' moved an energy of adsorption by up to 0.02 eV (1.6%), a wider cell (where the site was the same) by 0.01 eV (1.2%), and more held layers by 0.09 eV (7.5%), where the percentages are of those energies' mean size.", "method": "Plane-wave PAW DFT in our DFT code. rev-vdW-DF2 made the structures and vibrations, from starts that learned potentials proposed, and r²SCAN+rVV10, optB88-vdW and RPBE are single points on those structures. optB88-vdW is close kin to rev-vdW-DF2, so their agreement shows little, and RPBE has no dispersion, so it binds large fragments too weakly. A star marks what is adsorbed. Each fragment is alone in its cell on a clean face, where a film that grows is crowded and rough. Energies are electronic, with no zero-point energy unless they say so. The slab is Co36Si72, with its lowest 54 atoms held, in a cell of 1.12 nm² by 27.5 Å, with a dipole correction. Its k-mesh is 2×2 shifted for structures and 3×3 shifted for energies, which are extrapolated from a Gaussian smearing of 0.2 eV. Each energy had a search for lower electronic states. rev-vdW-DF2's also tested for a magnet, and the other methods have spin only where it found one. Wavenumbers are with the slab held still, so by the reduced mass the stretch of a bond to one of its atoms is too low, by up to about half where that atom is much the lighter. Reactants and products are each at their lowest found, and apart, from runs that aren't among those timed here. Atoms count as bonded within 1.22 times the sum of their covalent radii plus 0.1 Å, and hollows of different stacking aren't told apart.", "search": "The learned potential PET-MAD began 32 scans, and refined the lowest, which it also tried at 24 other places. Another learned potential climbed from 32 copies of the lowest tops. DFT tried 3 of the lowest paths, and a lower one may exist. Moves between sites and conformers are taken to be faster than the step. One calculator jumped between all these structures, which is the likely cause of any warning on its trajectory's energy.", "known_errors": ["Against 15 barriers of small molecules on Ru, Rh, Ir and NiAl, derived from measurements (three are those of functionals that match molecular beams, one of them RPBE), the mean absolute error was 0.41 eV (46% of the mean size) in rev-vdW-DF2, 0.50 (55%) in r²SCAN+rVV10, 0.35 (39%) in optB88-vdW and 0.16 (18%) in RPBE. On average rev-vdW-DF2 put the 7 from the gas 0.56 eV (77%) too low, the 5 splittings on the surface 0.29 eV (31%) too low and the 3 recombinations 0.28 eV (22%) too high. In rev-vdW-DF2, 29 differences between them of over 0.2 eV (0.87 on average) were 58% off, and 86% had the right sign. So rev-vdW-DF2 missed our pass mark (0.2 eV and 25%, with differences under 50% off and 85% right in sign). RPBE met it. Trends between faces are barely tested. No measured case had a halogen, a precursor or a large ligand, or was on Mo or a silicide.", "In all 26 whole reactions that were checked against tabulated enthalpies (of metal halides, carbonyls and RuO₄), all four methods put the way from the gaseous precursor to the film too far uphill, by a mean 1.6 to 1.9 eV a molecule (47% to 57% of the mean size). Their spread doesn't show this error, and how it's shared among the steps is unknown.", "A random 162 steps were searched again on PET-MAD alone, about three times as hard and from another seed. In rev-vdW-DF2 its top was over 0.1 eV lower (about 14% of a typical barrier) in 24, and that much higher in 11. Only 10 of the lower ones were converged saddles that lead to the products, and those were at most 0.5 eV lower.", "As a test of the program alone, VASP made r²SCAN+rVV10 single points on the same structures for 1099 steps of smaller fragments without spin. Its barriers differed from our DFT code's by a mean 0.004 eV (0.6% of their mean size), and by at most 0.03."], "outcome": "The top is a saddle that was converged on DFT's forces, with a negative curvature along its mode. DFT relaxations from its two sides gave the structures before and after it. Those could stop at 0.05 eV/Å, so either may be a shelf and no true minimum.", "top_above_the_reactants_eV": {"rev-vdW-DF2": 0.63, "r²SCAN+rVV10": 0.7, "optB88-vdW": 0.49, "RPBE": 0.31, "range": "0.39 eV, 73% of their mean size (0.21 eV without RPBE)"}, "reaction_energy_eV": {"rev-vdW-DF2": -0.29, "r²SCAN+rVV10": -0.47, "optB88-vdW": -0.28, "RPBE": -0.46, "range": "0.19 eV, 51% of their mean size (0.19 eV without RPBE)", "signs": "agree"}, "rates": {"about": "By transition-state theory, at kT/h over the highest in free energy of the top and the two sides, with no tunnelling, diffusion or count of equivalent paths. Where two fragments meet, a constant is per site, and is to be multiplied by both coverages. The adsorbate's atoms vibrate harmonically on a rigid slab, with imaginary modes and those under 50 cm⁻¹ raised to that, which understates the entropy of what is loosely bound.", "°C": [200, 300, 400], "forward": {"rev-vdW-DF2_zero_point_change_to_the_top_eV": -0.02, "rev-vdW-DF2_prefactor_over_the_top_at_300_°C_per_s": "6.6e+13", "log10_rate_constant_per_s": {"rev-vdW-DF2": [7.2, 8.4, 9.3], "r²SCAN+rVV10": [6.5, 7.9, 8.8], "optB88-vdW": [8.8, 9.7, 10.4], "RPBE": [10.7, 11.3, 11.7], "range": [4.2, 3.4, 2.9], "range_without_RPBE": [2.3, 1.8, 1.6]}}, "backward": {"rev-vdW-DF2_zero_point_change_to_the_top_eV": -0.01, "rev-vdW-DF2_prefactor_over_the_top_at_300_°C_per_s": "2.1e+13", "log10_rate_constant_per_s": {"rev-vdW-DF2": [3.5, 5.3, 6.5], "r²SCAN+rVV10": [0.9, 3.1, 4.7], "optB88-vdW": [5.2, 6.7, 7.7], "RPBE": [5.2, 6.6, 7.7], "range": [4.3, 3.6, 3.0], "range_without_RPBE": [4.3, 3.6, 3.0]}}}, "in_rev-vdW-DF2": {"apart": {"Co(CH2CHCH2)(CO)*": "Co to 3 Co and 4 Si; C to 1 Si; C to 1 Co", "Co(CO)*": "Co to 3 Co and 4 Si", "CH2CHCH2*": "C to 1 Co and 1 Si; C to 1 Co; C to 1 Si"}, "along_the_path": {"before": {"eV_against_the_top_on_the_structures_mesh": -0.56, "parting_Co1–C5_Å": 2.16, "bonded": "Co to 2 Co and 4 Si; C to 1 Si"}, "top": {"eV_against_the_top_on_the_structures_mesh": 0.0, "parting_Co1–C5_Å": 3.02, "bonded": "Co to 3 Co and 4 Si; C to 1 Si"}, "after": {"eV_against_the_top_on_the_structures_mesh": -0.21, "parting_Co1–C5_Å": 3.62, "bonded": "Co to 3 Co and 4 Si; C to 1 Si"}}, "at_the_top": {"bonds_to_the_slab_Å": {"Co1–Si(s)": [2.26, 2.28, 2.38, 2.55], "Co1–Co(s)": [2.52, 2.62, 2.65], "C2–Si(s)": [1.95]}, "own_bonds_Å": {"C2–C5": 1.48, "C5–C7": 1.35, "Co1–C10": 1.74, "C10–O11": 1.16}, "bader_charge_e": -0.76, "bader_charges_e": {"Co1": 0.0, "C2": -0.57, "C5": -0.03, "C7": -0.05, "C10": 0.87, "O11": -1.12}, "work_function_eV": {"clean": 5.15, "with_it": 4.9}, "d_band_centre_of_the_bonded_atoms_when_clean_eV": -1.26, "largest_move_of_a_slab_atom_Å": 0.33, "wavenumbers_cm-1": "69i 47 58 97 108 118 140 194 208 227 405 407 428 441 527 666 709 897 926 970 1000 1071 1172 1281 1375 1407 1590 1956 2945 3004 3047 3048 3139", "structure_Å": "Co1 0.00 0.00 0.82; C2 -0.03 -3.17 2.14; H3 -0.97 -3.74 2.23; H4 0.82 -3.86 2.27; C5 0.02 -2.02 3.07; H6 1.02 -1.67 3.37; C7 -1.06 -1.36 3.52; H8 -0.98 -0.51 4.20; H9 -2.07 -1.67 3.23; C10 0.18 1.06 2.19; O11 0.29 1.78 3.09; Si(s) 0.02 -0.16 -1.56; Co(s) -1.77 -1.29 -0.61; Co(s) 0.02 2.00 -0.71; Co(s) 1.82 -1.30 -0.61; Si(s) 1.96 0.88 0.06; Si(s) -1.95 0.89 0.10; Si(s) 0.02 -2.50 0.31"}}, "run_times": ["a search for a fragment's poses with the learned potential PET-MAD (119 atoms): 1,383 s on 16 vCPUs (AMD EPYC).", "a search for a step's saddles with the learned potential PET-MAD (119 atoms): 2,948 s on 16 vCPUs (AMD EPYC).", "rev-vdW-DF2 search for a saddle and its ends in our DFT code, with the learned potential PET-MAD choosing the steps, 2 runs (119 atoms): 718 to 785 s each on 16 vCPUs (AMD EPYC).", "rev-vdW-DF2 relaxation of a slab in our DFT code (108 atoms): 32 s on 16 vCPUs (AMD EPYC).", "rev-vdW-DF2 single point on a slab in our DFT code, with a search for lower electronic states, 3 runs (108 to 119 atoms): 19 to 534 s each on 16 vCPUs (AMD EPYC).", "r²SCAN+rVV10 single point on a slab in our DFT code, with a search for lower electronic states, 2 runs (108 to 119 atoms): 115 to 250 s each on 16 vCPUs (AMD EPYC).", "optB88-vdW single point on a slab in our DFT code, with a search for lower electronic states, 2 runs (108 to 119 atoms): 45 to 63 s each on 16 vCPUs (AMD EPYC).", "RPBE single point on a slab in our DFT code, with a search for lower electronic states, 2 runs (108 to 119 atoms): 34 to 65 s each on 16 vCPUs (AMD EPYC).", "searches for saddles and their ends with a learned potential, and not DFT (119 atoms): 43 s on one shared H100.", "rev-vdW-DF2 force constants of an adsorbate by finite differences in our DFT code, 2 runs (119 atoms): 766 to 914 s each on 16 vCPUs (AMD EPYC)."]}